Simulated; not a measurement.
{"formula": "HfZr2Sn4Sb2", "space_group": "C2", "property": "relaxed structure and formation energy", "method": {"name": "r²SCAN", "program": "dft", "known_error": "On compounds other than oxides and halides in our tests, it missed measured formation enthalpies by 0.06 eV per atom and volumes by 1.6% on average. Its competing phases and elements may have used any of our builds. Put on one zero, their energies agreed within 0.13 meV per atom in nine of ten, but about one magnetic run in fifty ended in another state."}, "notes": ["A learned potential took the relaxation's first steps, and DFT finished it. No distortion of lower symmetry was looked for, except any that an order of spins or orbitals brings, so the crystal may be unstable against one.", "The values with spin–orbit coupling rest on a further run, with no atom moved. All the others leave it out.", "The hull is built from a list of measured and predicted phases of these elements, in the same method. Most of those were relaxed by a learned potential and then loosely by DFT, which in a few left the potential's cell as it was.", "In our tests the cohesive energies of 22 transition metals missed by 0.4 eV per atom on average, and a compound carries its elements' errors in proportion.", "The states at the Fermi level are averaged over about 0.1 eV.", "A label such as Sn1 counts that element's sites, in the structure's order.", "Our list of phases has no other structure of this formula, so none was compared.", "r²SCAN puts grey tin, the reference for Sn, about 0.1 eV per atom too far below white tin, the metal (against the real difference in Mehl et al., arXiv:2010.07168). So a metal's formation energy can be about 0.1 eV too high for each Sn atom, as our fit to measured intermetallics also finds, with a wide scatter. That changes its energy above the hull only where elemental Sn is a competing phase."], "structure": {"cell": {"a": 5.547, "b": 9.64, "c": 7.617, "beta": 90.35}, "sites": [["Hf", "2a", 0, 0, 0], ["Zr", "4c", 0.2424, 0.2407, 0.6628], ["Sn", "2a", 0, 0.3305, 0], ["Sn", "2a", 0, 0.6678, 0], ["Sn", "4c", 0.2449, 0.9075, 0.6701], ["Sb", "4c", 0.2455, 0.574, 0.668]], "relaxed_in": "r²SCAN", "before_relaxation": {"source": "a calculated one, made by putting other elements into a structure from the Materials Project or the Crystallography Open Database and relaxing it with the learned potential PET-OMat", "space_group": "C2", "cell": {"a": 5.576, "b": 9.673, "c": 7.686, "beta": 90.41}, "sites": [["Hf", "2a", 0, 0, 0], ["Zr", "4c", 0.2444, 0.2441, 0.6632], ["Sn", "2a", 0, 0.3309, 0], ["Sn", "2a", 0, 0.6677, 0], ["Sn", "4c", 0.2441, 0.9088, 0.6711], ["Sb", "4c", 0.2456, 0.5766, 0.6675]]}}, "values": {"formation_energy_eV_per_atom": -0.43, "energy_above_hull_meV_per_atom": 37, "cohesive_energy_eV_per_atom": 4.42, "band_gap_eV": 0.0, "states_at_fermi_level_per_eV_per_atom": 0.33, "unenhanced_sommerfeld_coefficient_mJ_per_K2_per_mol_of_atoms": 0.78, "density_g_per_cm3": 8.8, "volume_Å3_per_atom": 22.62, "magnetic_order": "none", "formation_energy_with_spin_orbit_eV_per_atom": -0.429, "band_gap_with_spin_orbit_eV": 0.0, "states_at_fermi_level_with_spin_orbit_per_eV_per_atom": 0.33, "dimensions_of_bonding": 3, "is_polar": true, "nearest_neighbours_Å": {"Sn–Sn": 2.97, "Hf–Sb": 2.98, "Zr–Sb": 2.99, "Zr–Sn": 3.0}, "neighbours": {"Hf": "2 Sb at 2.98 Å, 8 Sn at 3.00 to 3.22 Å and 2 Zr at 3.72 Å", "Zr": "4 Sb at 2.99 to 3.22 Å, 6 Sn at 3.00 to 3.22 Å, 2 Zr at 3.65 and 3.80 Å and 1 Hf at 3.72 Å", "Sn1": "5 Sn (2 at 2.97, 2 at 3.19 and 1 at 3.25 Å), 2 Zr at 3.03 Å and 3 Hf (1 at 3.19 and 2 at 3.22 Å)", "Sn2": "2 Zr at 3.01 Å, 2 Sb at 3.02 Å, 3 Sn (2 at 3.19 and 1 at 3.25 Å) and 3 Hf (1 at 3.20 and 2 at 3.21 Å)", "Sn3": "1 Sn at 2.97 Å, 1 Hf at 3.00 Å, 4 Zr at 3.00 to 3.22 Å and 4 Sb (1 at 3.04, 1 at 3.20 and 2 at 3.21 Å)", "Sb": "1 Hf at 2.98 Å, 4 Zr at 2.99 to 3.22 Å and 5 Sn at 3.02 to 3.21 Å"}, "shortest_distances_of_other_pairs_Å": {"Sb–Sb": 3.73}, "lowest_mixture_of_other_formulas": [{"formula": "ZrSn2", "space_group": "Fddd", "share_of_atoms": 0.333, "formation_energy_eV_per_atom": -0.434, "structure_is_from": "the Materials Project"}, {"formula": "HfZr2Sb3", "space_group": "Cmcm", "share_of_atoms": 0.333, "formation_energy_eV_per_atom": -0.759, "structure_is_from": "our own calculations"}, {"formula": "Sn", "share_of_atoms": 0.222}, {"formula": "HfSb", "space_group": "Cmcm", "share_of_atoms": 0.111, "formation_energy_eV_per_atom": -0.624, "structure_is_from": "the Materials Project"}], "energy_above_that_mixture_meV_per_atom": 37}, "notes_on_the_results": {"notes": ["The formation energy is relative to hcp Hf, ω-Zr (lower in r²SCAN than its usual form), grey Sn and rhombohedral Sb.", "No lower state came from starting with parallel or opposed spins."]}, "run_times": {"relaxation_and_ground_state": ["The learned potential PET-MAD, first guess at the structure, which DFT may not use (9 atoms): 10 s on 4 vCPUs (Intel Xeon).", "r²SCAN single point, 4 runs (9 atoms): from 21 s (48 k-points, spin-polarised) to 26 s (192 k-points, light settings) on 4 vCPUs (AMD EPYC), summing to 93 s.", "r²SCAN single point, 9 runs: from 11 s (9 atoms, 180 k-points, spin-polarised, light settings) to 36 s (18 atoms, 98 k-points, spin-polarised, light settings) on 16 vCPUs, summing to 3.4 min.", "r²SCAN relaxation, 2 runs (9 atoms, 5 steps): 25 s (192 k-points) and 34 s (486 k-points) on 16 vCPUs (AMD EPYC).", "r²SCAN single point with band energies (9 atoms, 245 k-points, bands at 330 k-points): 30 s on 16 vCPUs (AMD EPYC).", "r²SCAN single point with density of states (9 atoms, 81 k-points, 648-point k-mesh for the density of states): 19 s on 16 vCPUs (AMD EPYC).", "r²SCAN+SOC single point with density of states (9 atoms, 81 k-points, 648-point k-mesh for the density of states): 54 s on 16 vCPUs (AMD EPYC).", "Together these used 1.7 vCPU-hours."]}}